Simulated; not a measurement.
{"formula": "La5AlSn2", "space_group": "I4/mcm", "property": "Mössbauer parameters", "of": {"nucleus": "119Sn"}, "method": {"name": "r²SCAN", "program": "dft", "known_error": "These runs use the DFT code's usual PAW data, as the ground state did."}, "notes": ["The parameters are for atoms at rest. Velocities are for the γ ray of 23.87 keV. The splitting has the sign of eQVzz, for the excited level's tabulated quadrupole moment Q of −132 mb (Stone, IAEA, INDC(NDS)-0833, 2021).", "The hyperfine field rests on the calculated magnetic order, leaves out its orbital and dipolar parts, and isn't given as a value. At Sb in Pd₂MnSb it was 15% too large (Phys. Rev. C 13, OSTI 7362589).", "The isomer shift is against CaSnO₃ or SnO₂, from the density at the nucleus by a straight line that is fitted to the measured shifts of 27 sites. How well it ranks similar crystals hasn't been tested.", "Spin–orbit coupling is left out, which can move the gradients at and beside Sn. In our tests it moved some heavy elements' by next to nothing, and Bi's in Bi₂Se₃ by over half.", "The gradients are those of the magnetic state, whose order, uneven filling of the orbitals or slight distortion can give a site a gradient or an asymmetry that the structure's symmetry forbids."], "caution": "The crystal's structure or ground state is in some doubt; see the notes after the results.", "structure": {"cell": {"a": 8.568, "c": 14.2}, "sites": [["La", "4c", 0, 0, 0], ["La", "16l", 0.1727, 0.6727, 0.1535], ["Al", "4a", 0, 0, 0.25], ["Sn", "8h", 0.373, 0.873, 0]], "relaxed_in": "r²SCAN", "starting_structure": "a guess, made by putting other elements into a known structure and scaling its cell"}, "values": {"sites": {"Sn": {"isomer_shift_mm_per_s": 1.93, "quadrupole_splitting_mm_per_s": -1.17, "Vzz_1e21_V_per_m2": 13.2, "asymmetry": 0.64, "Vzz_axis": "at right angles to c (towards a neighbouring Sn)", "contact_hyperfine_field_T": null}}}, "ground_state": {"method": "r²SCAN", "program": "dft", "energy_above_hull_meV_per_atom": 58, "magnetic_order": "ferromagnetic", "kind_of_order_is_decided_in_this_method": false}, "notes_on_the_results": {"notes": ["At Sn the calculation gives a contact hyperfine field of +2.1 T, counted as positive along the crystal's net spin moment.", "By Löwdin's projections in the DFT code, Sn's valence shell holds 1.36 s and 2.99 p electrons, of which the p orbital along the axis of Vzz holds 0.87 electrons, and the two across it 1.06 each on average. These counts move charge from anions to cations, so they compare only between sites with like neighbours, and to about 0.03 electron. In our tests an imbalance of under 0.2 electron followed the gradient poorly. In a few test crystals an s electron was worth about +3.6 mm/s of shift, and a p electron −0.4.", "The remaining notes are on the crystal's structure and ground state.", "The magnetic order is undecided, since the lowest states are too close to rank with confidence. DFT often gives a metal weak moments that the real one lacks, so this one's may not be real."]}, "run_times": {"this_property": ["r²SCAN single point with electric field gradients (16 atoms, 432 k-points, spin-polarised): 4.5 min on 16 vCPUs (Intel Xeon).", "r²SCAN single point with electric field gradients on a coarser k-mesh as a check (16 atoms, 200 k-points, spin-polarised): 2.8 min on 4 vCPUs (Intel Xeon).", "r²SCAN single point, 2 runs (16 atoms, 200 k-points, spin-polarised): 64 s to 2.6 min each on 16 vCPUs (AMD EPYC).", "Together these used 2.4 vCPU-hours."]}}